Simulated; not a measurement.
{"formula": "La2GeSe", "space_group": "C2/c", "property": "Bader charges", "method": {"name": "r²SCAN+rVV10, with Bader's analysis of the density", "program": "our DFT code", "known_error": "In our tests on over 100 crystals, our DFT code's and VASP's mean charges of an element differed by 0.01 e in the median, and by about 0.3 e at most, in perchlorates, where our DFT code's match a calculation with all the electrons."}, "notes": ["A Bader charge is not an oxidation state: in a salt it's usually smaller, and in an alloy it also counts how the atoms share the space.", "Our own script averages the atoms' charges, and gives any maximum of the density on a bond between two like atoms of a non-metal or metalloid to those atoms.", "Electrons between the atoms, as in an electride, count as an atom's unless the density has a maximum there."], "caution": "The crystal's structure or ground state is in some doubt; see the notes after the results.", "structure": {"cell": {"a": 8.748, "b": 17.451, "c": 7.578, "beta": 125.03}, "sites": [["La", "8f", 0.2401, 0.0627, 0.2435], ["La", "8f", 0.2469, 0.1877, 0.7438], ["Ge", "4e", 0, 0.1895, 0.25], ["Ge", "4e", 0, 0.9353, 0.25], ["Se", "4e", 0, 0.4391, 0.25], ["Se", "4e", 0, 0.6858, 0.25]], "relaxed_in": "r²SCAN+rVV10", "starting_structure": "a calculated one from the Alexandria database"}, "values": {"mean_charges_e": {"La": 1.59, "Ge": -1.8, "Se": -1.38}, "mean_basin_volumes_Å3": {"La": 23.7, "Ge": 36.7, "Se": 34.2}}, "ground_state": {"method": "r²SCAN+rVV10", "program": "our DFT code", "energy_above_hull_meV_per_atom": 1, "magnetic_order": "none"}, "notes_on_the_results": {"notes": ["The remaining notes are on the crystal's structure and ground state.", "The ground state's bands, in r²SCAN+rVV10, touch or overlap only slightly, and that functional can close a real gap."]}, "run_times": {"this_property": ["Our DFT code, r²SCAN+rVV10 single point with Bader charges (16 atoms, 180 k-points): 70 s on 16 vCPUs (Intel Xeon)."]}}